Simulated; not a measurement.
{"formula": "ZrTi5Ni6", "space_group": "Cmmm", "property": "electric field gradients and quadrupole couplings", "method": {"name": "r²SCAN", "program": "our DFT code", "known_error": "In our tests on 74 crystals, none a known magnet or with a U, 83 quadrupole couplings lay typically 10% from the measured ones, but small ones can be far off, and in four salts with nearly degenerate d orbitals Fe's Mössbauer splittings were mostly 1.6 to 3 times too large."}, "notes": ["The gradients are for atoms at rest. Vzz is the tensor's principal value of largest size. A coupling is the size of eQVzz/h, for the isotope's tabulated quadrupole moment Q (Stone, IAEA, INDC(NDS)-0833, 2021). A site's number counts its element's sites in the structure's order.", "The gradients are those of the magnetic state, whose order, uneven filling of the orbitals or slight distortion can give a site a gradient or an asymmetry that the structure's symmetry forbids. Where it makes a site's atoms differ, the largest is given. An NQR line leaves out the hyperfine field of that order, which would split it.", "The remaining notes are on the crystal's structure and ground state.", "r²SCAN can give a metal moments that are too large, or that the real one lacks, and can choose the wrong order."], "caution": "Some of these results are doubtful; see the notes after them.", "structure": {"cell": {"a": 4.165, "b": 12.491, "c": 6.429}, "sites": [["Zr", "2a", 0, 0, 0], ["Ti", "2d", 0, 0, 0.5], ["Ti", "4i", 0, 0.3243, 0], ["Ti", "4j", 0, 0.3339, 0.5], ["Ni", "4l", 0, 0.5, 0.284], ["Ni", "8n", 0, 0.1679, 0.2847]], "relaxed_in": "r²SCAN", "starting_structure": "a calculated one from the Alexandria database"}, "values": {"sites": {"Zr": {"Vzz_1e21_V_per_m2": -4.7, "asymmetry": 0.04, "isotope": "91Zr", "quadrupole_coupling_size_MHz": 20.0, "highest_NQR_line_MHz": 6.0}, "Ti1": {"Vzz_1e21_V_per_m2": 1.33, "asymmetry": 0.16, "Vzz_axis": "along c", "isotope": "49Ti", "quadrupole_coupling_size_MHz": 7.95, "highest_NQR_line_MHz": 1.7}, "Ti2": {"Vzz_1e21_V_per_m2": -0.69, "asymmetry": 0.3, "Vzz_axis": "along c", "isotope": "49Ti", "quadrupole_coupling_size_MHz": 4.12, "highest_NQR_line_MHz": 0.874}, "Ti3": {"Vzz_1e21_V_per_m2": 1.79, "asymmetry": 0.06, "Vzz_axis": "along c", "isotope": "49Ti", "quadrupole_coupling_size_MHz": 10.7, "highest_NQR_line_MHz": 2.3}, "Ni1": {"Vzz_1e21_V_per_m2": -3.06, "asymmetry": 0.55, "isotope": "61Ni", "quadrupole_coupling_size_MHz": 12.0, "highest_NQR_line_MHz": 6.28}, "Ni2": {"Vzz_1e21_V_per_m2": -2.75, "asymmetry": 0.36, "isotope": "61Ni", "quadrupole_coupling_size_MHz": 10.8, "highest_NQR_line_MHz": 5.49}}}, "ground_state": {"method": "r²SCAN", "program": "our DFT code", "energy_above_hull_meV_per_atom": 61, "magnetic_order": "antiferromagnetic"}, "notes_on_the_results": {"notes": ["At Ti1, a coarser mesh of k-points changes the gradient by 6%.", "The gradient at Ni1 and Ni2 is less sure than the known error says. In our repeats of gradients over 0.3 × 10²¹ V/m² that passed our other checks, our DFT code's and VASP's sizes differed by over a quarter at 17 of 48 sites of Ni and 12 of 44 of Ir, against 4% of all others.", "At Zr, Ni1 and Ni2, a coarser mesh of k-points may change the gradient by up to a quarter, or by 0.04 × 10²¹ V/m² where it is small."]}, "run_times": {"this_property": ["Our DFT code, r²SCAN single point with electric field gradients, 2 runs (24 atoms, spin-polarised): 2.5 min (288 k-points) and 3.5 min (576 k-points) on 16 vCPUs (Intel Xeon)."]}}